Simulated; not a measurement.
{"compound": "Re(CO)5Br", "formula": "C5BrO5Re", "g_per_mol": 406.2, "ligands_with_charges_guessed_from_their_bond_lengths": {"CO": "[C-]#[O+], bound by 1 C", "Br": "[Br-], bound by 1 Br"}, "crystal": "The start is a measured structure (Porter et al., 1992, Acta Crystallographica C (39,1983-) 48 908; COD 2020358). As it's used here, it's in Pnma and is made of molecules, with 4 C5BrO5Re in a primitive cell.", "method": "Plane-wave PAW DFT in VASP 6.6.1, at 520 eV, without spin–orbit coupling. rev-vdW-DF2 relaxed the crystal, with its cell and in its starting symmetry unless a mode at Γ proved clearly unstable, and the free molecule. r²SCAN-D4, r²SCAN+rVV10 and, in all but the dearest crystals, PBE0-D4 are single points on those structures. The compound is taken to stay this crystal and to evaporate whole: melting, other crystal forms, the loss of a ligand and decomposition weren't calculated, so a value doesn't show that it can be sublimed. Each molecule is in a cube that keeps it over 9 Å from its images, with a dipole correction. The crystal's k-mesh is 3×2×2 for its energies, in a primitive cell of 6.1×11.5×11.8 Å. PBE0's exact exchange is cut off at 7 Å in both phases. No larger or smaller molecule was tried in the vapour. Every method shares rev-vdW-DF2's harmonic vibrations. The crystal has no thermal expansion or disorder, which overstates the entropy of sublimation and the pressure. The gas is ideal, with one conformer and any mirror image. Above its melting point the real pressure is the liquid's, which is lower. The vibrations come from finite differences, of 0.015 Å in the gas and 0.015 Å in the crystal, in a cell of 96 atoms at one k-point, with Phonopy and no dipole–dipole correction. Imaginary modes count as real, and none as under 8 cm⁻¹.", "known_errors": ["In a check against measurements, rev-vdW-DF2 met our marks for enthalpies and temperatures, but missed our mark for changes between like compounds. They're mostly halides, carbonyls, cyclopentadienyls and β-diketonates, with no amide or alkoxide. Some vibrations, single points and gases' shapes were redone after its first scores.", "On 69 measured crystals the enthalpy's mean error was 13% in rev-vdW-DF2, 13% in r²SCAN-D4, 19% in r²SCAN+rVV10 and 11% in PBE0-D4, with biases of +8%, +3%, +17% and +3%. Part of that is the measurements', as two of one compound differ by 13% on average, in the 39 that have several. In rev-vdW-DF2 the change between 92 like pairs was off by 14 kJ/mol (81% of its mean size), with the right sign in 40 of the 53 changes of 10 kJ/mol or more.", "On 29, the kelvins at which a measured pressure is reached were off by 8%, 12%, 8% and 12%, in that order of methods, and the pressures by a mean 1.0, 1.6, 1.0 and 1.7 powers of ten. For the 16 metal-organics, hypothetical packings included, log10 of the calculated pressure over the measured one averaged +1.2, +1.9, +0.1 and +2.4, and 9 M(acac)3's entropies of sublimation were 12 to 20% too high, which r²SCAN+rVV10's high enthalpies offset.", "Hypothetical packings were off by 24% in 25 enthalpies and 15% in 6 temperatures, in rev-vdW-DF2. The worst temperature, ZrBr4's, was off by -44%.", "A second DFT program, our DFT code, repeated 44 early crystals' static energies on the same structures. It differed by a mean 1.5% in r²SCAN+rVV10, but was always lower in rev-vdW-DF2: by 4 to 7% for compounds with carbon, and by up to 18% for halides.", "In small crystals, 680 eV (six tested) or finer grids (five) moved the static energies by 0.6% at most. Another 3 Å on the least vacuum and the mesh's least repeat (eleven) moved them by up to 0.3%, or 2% in SbI3. A larger cell for the vibrations moved six crystals' entropies by up to 1.6%, and their lowest optical modes by up to 7%, but in 39 whose first cell had forces of over 0.04 eV/Å it moved the entropy by up to 6%, and in 17 of those a low mode by 10 to 58%. ", "For a random 30 early molecules of over 35 atoms, a longer search of the gas's shapes, from another seed, gained at most 0.6 kJ/mol (0.3% of the static energy). "], "spin": {"net_unpaired_electrons": "0", "about": "No other spin of the crystal's own molecule was calculated."}, "sublimation": [{"change": "Re(CO)5Br, crystal → Re(CO)5Br, gas", "static_energy_kJ_per_mol": {"rev-vdW-DF2": 87.2, "r²SCAN-D4": 92.0, "r²SCAN+rVV10": 100.6, "PBE0-D4": 99.0, "range": "13.4 kJ/mol, 14% of their mean size"}, "enthalpy_at_298_K_kJ_per_mol": {"rev-vdW-DF2": 82.4, "r²SCAN-D4": 87.2, "r²SCAN+rVV10": 95.9, "PBE0-D4": 94.2, "range": "13.5 kJ/mol, 15% of their mean size"}, "entropy_at_298_K_and_1_bar_J_per_mol_K": 206, "zero_point_change_kJ_per_mol": -2.9}], "vapour_pressure_over_the_crystal": {"°C": [0, 25, 50, 100], "log10_Pa": {"rev-vdW-DF2": [0.0], "r²SCAN-D4": [-0.9, 0.5, 1.7, 3.6], "r²SCAN+rVV10": [-2.6, -1.0, 0.3, 2.3], "PBE0-D4": [-2.2, -0.7, 0.6, 2.6]}, "K_at_which_it_is_133_Pa_(1_Torr)": {"rev-vdW-DF2": 315, "r²SCAN-D4": 334, "r²SCAN+rVV10": 367, "PBE0-D4": 361, "range": "52 K, 15% of their mean size"}}, "parts_of_the_first_static_energy_kJ_per_mol": {"parting_the_rigid_molecules_in_rev-vdW-DF2": 88.9, "their_relaxing_in_the_gas_in_rev-vdW-DF2": -1.8, "the_D4_term_of_r²SCAN-D4": 47.3, "the_D4_term_of_PBE0-D4": 92.1}, "in_rev-vdW-DF2": {"mean_bonds_Å": {"measured": {"Re–Br": 2.62, "Re–C": 1.964}, "relaxed_crystal": {"Re–Br": 2.647, "Re–C": 1.996}, "gas": {"Re–Br": 2.632, "Re–C": 1.995}}, "crystal": {"density_g_per_cm3": 3.259, "short_contacts_between_molecules_Å": {"Br···C": 3.55, "O···C": 3.2, "O···O": 3.12, "Re···Br": 4.29}, "lowest_optical_modes_at_Γ_cm-1": "26 26 27 32 33 38 43 45 45 46 53 54", "space_group": "Pnma", "hall_symbol": "-P 2ac 2n", "cell_Å_and_degrees": [11.791, 11.452, 6.13, 90.0, 90.0, 90.0], "fractional_sites": "Re 0.1199 0.7500 0.4489; Br 0.2525 0.7500 0.1004; O 0.9756 0.9522 0.2335; O 0.2819 0.9450 0.6410; O 0.9665 0.7500 0.8590; C 0.0264 0.8763 0.3093; C 0.2225 0.8739 0.5734; C 0.0247 0.7500 0.7054"}, "gas": {"Re(CO)5Br": {"search": "The learned potential OrbMol-v2 relaxed 32 shaken starts, with any groups turned, and no other isomer tried. DFT relaxed the shape that it has in the crystal's start, and the potential's lowest. They ended within 0.3 kJ/mol.", "ligand_atoms_at_bonding_distance": "Re has 1 Br and 5 C", "dipole_D": 2.45, "symmetry_within_0.3_Å": {"symmetry_number": 4}, "lowest_modes_cm-1": "47 54 54 74 74 77 84 89 89 202 352 379", "structure_Å": "Re -0.235 0.289 -0.101; Br 1.367 -1.683 0.585; O 2.001 1.094 -2.185; O -1.456 -1.723 -2.210; O 1.248 1.979 2.121; O -2.209 -0.838 2.096; O -2.124 2.615 -0.909; C 1.175 0.816 -1.431; C -1.024 -0.975 -1.447; C 0.696 1.379 1.307; C -1.502 -0.413 1.291; C -1.416 1.743 -0.606"}}}, "run_times": ["r²SCAN single point on a molecule, to choose its spin, in VASP (12 atoms): 49 s on 16 vCPUs (Intel Xeon).", "rev-vdW-DF2 relaxation of a crystal and its cell in VASP (48 atoms): 964 s on 16 vCPUs (AMD EPYC).", "rev-vdW-DF2 force constants of a crystal by finite differences in VASP (96 atoms): 3,726 s on 16 vCPUs (AMD EPYC).", "phonons and free energies from the force constants, in Phonopy (48 atoms): 3 s on 4 vCPUs (Intel Xeon).", "single points on a crystal, up to r²SCAN+rVV10, in VASP (48 atoms): 338 s on 16 vCPUs (AMD EPYC).", "single points on a crystal, up to PBE0, in VASP (48 atoms): 5,090 s on 16 vCPUs (AMD EPYC).", "rev-vdW-DF2 single point on a molecule in its crystal's shape, in VASP (12 atoms): 89 s on 16 vCPUs (AMD EPYC).", "a search of a molecule's shapes, with the learned potential OrbMol-v2 (12 atoms): 26 s on 8 vCPUs (AMD EPYC).", "rev-vdW-DF2 relaxation of a molecule in VASP, 2 runs (12 atoms): 526 to 777 s each on 16 vCPUs (AMD EPYC).", "rev-vdW-DF2 force constants of a molecule by finite differences in VASP (12 atoms): 1,027 s on 16 vCPUs (AMD EPYC).", "single points on a molecule, up to r²SCAN+rVV10, in VASP (12 atoms): 165 s on 16 vCPUs (AMD EPYC).", "single points on a molecule, up to PBE0, in VASP (12 atoms): 78 s on 16 vCPUs (Intel Xeon)."]}